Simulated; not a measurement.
{"material": "amorphous SiO₂/largely crystalline HfO₂ with an oxide layer of 50% Po and 50% Th", "family": "dipole layers between amorphous silica and largely crystalline hafnia", "design": {"dopant": "Th", "codopant": "Po", "share": 50}, "added_cations_1e14_per_cm2": {"Po": 3.63, "Th": 3.63}, "method": "Learned potentials made this structure. NEP89 quenched the two films, and PET-MAD relaxed them, and then, with every mass set to 25 u, melted the middle of the stack at 5000 K, held it at 3200 K for 4.5 ps, cooled it to 1400 K in 9 ps and then to 100 K, and relaxed it. r²SCAN at 500 eV (PAW, Γ point, dipole correction) then relaxed it for up to 12 steps, towards 0.12 eV/Å. Atoms tagged 0 stayed where the potentials put them, and those tagged 2 moved as one body. The undoped stacks' and crystalline oxides' values were calculated beforehand in the DFT code, with the same PAW files. A threshold shift is the vacuum step of a blank, which is the same stack with a layer of HfO₂, less this stack's.", "check_against_measurements": "This method missed its check: for six elements, differences between mean shifts were 0.32 V off, where 0.25 was allowed and predicting no change gives 0.44. That supports a large change's direction, and not its size. The other quantities are unchecked. No measured shift was compared for Po. No measured shift was compared for Th.", "limits": "There is no silicon channel, gate metal or fixed charge, and the layer was put at the interface by hand. The potentials have no explicit long-range electrostatics. PET-MAD's energies favour large dipoles more than r²SCAN's do, so it probably exaggerates differences between layers. The slab's free faces can set its gap. The melt's height is fixed by an assumed volume for each oxide, which the added thickness mostly repeats.", "note": "This is one small glass. Its step scatters from glass to glass by 0.6 to 1.2 V, depending on the layer, so only the mean of many is a prediction. A state's shares are as the DFT code divides it among the atoms, and another division would give other shares.", "zero_of_the_shifts": "The blank only adds HfO₂ to HfO₂, which should shift nothing, yet its vacuum step lies 0.26 ± 0.05 V from that of the stack with no layer, for an unknown cause. So the zero of these shifts is unsure by about that much, and those from the blank were mostly more negative than the measured ones.", "threshold_shift_of_all_cells_V": {"mean": -0.834, "standard_error": 0.07, "cells": 127, "mean_from_the_stack_with_no_layer": -0.569}, "r2SCAN": {"vacuum_step_hafnia_less_silica_eV": -1.593, "slab_gap_eV": 3.799, "highest_filled_state_shares": {"Si": 0.01, "O": 0.94, "Hf": 0.02, "Po": 0.03, "Th": 0.0}, "lowest_empty_state_shares": {"Si": 0.0, "O": 0.43, "Hf": 0.45, "Po": 0.0, "Th": 0.12}, "threshold_shift_V": -0.101, "largest_force_left_eV_per_angstrom": 0.194, "dopants": {"Po": {"effective_coordination_number": 3.99, "oxygen_bond_angstrom": 2.104, "share_of_its_oxygens_on_Si": 0.6, "share_of_its_oxygens_on_Hf": 0.33}, "Th": {"effective_coordination_number": 5.99, "oxygen_bond_angstrom": 2.374, "share_of_its_oxygens_on_Si": 0.3, "share_of_its_oxygens_on_Hf": 0.78}}, "Si_O_Si_bridges": 38, "oxygens_on_one_Si": 21, "O_O_bonds": 0}, "structure_from_the_learned_potentials": {"cell_angstrom": [10.5, 10.5, 30.0], "elements": "Si O O O O O Si O O O O O Si Si O Si O O O Si O O O Si O Si Si Si O O Si Si O Si Si Si O O O Si Si O Si O O Si O O O O O Si O Si O O O O Si O Si O Si O O O O O O O O O O O O O O O Hf Hf O O O O O Hf Hf Hf Hf O O O O O O O Hf O Hf Hf O Hf O Hf Hf O O O O O Hf O O O O O O Hf O O O Hf O O Hf Hf O Hf O O Hf O Hf Hf O Hf O O O O O O Hf Hf O Po O O O O O Th O O O O Po Th O O Po Th Po O Th O O O", "tags": "110111110011111110000100100001110110001000001000001010101010001011100111111222121221212111212211212222212221112112122112121111122212212211122211111111111111111111111111", "positions_angstrom": [[9.255, 7.069, 17.162], [9.92, 2.889, 12.862], [5.498, 1.942, 7.911], [5.01, 6.357, 11.082], [5.461, 6.207, 15.797], [3.526, 8.106, 9.946], [2.55, 6.881, 9.519], [9.989, 5.624, 17.029], [8.62, 5.064, 6.812], [3.021, 6.167, 8.118], [1.607, 9.45, 14.928], [7.495, 4.168, 14.204], [4.988, 7.939, 10.658], [8.039, 1.444, 17.234], [2.896, 5.498, 13.007], [6.647, 7.235, 15.266], [7.495, 5.062, 11.724], [2.45, 4.68, 5.909], [6.457, 4.384, 8.14], [3.416, 8.642, 6.373], [3.221, 0.674, 7.551], [8.322, 5.784, 9.294], [1.993, 8.897, 7.169], [6.089, 3.212, 7.089], [0.226, 0.406, 12.596], [8.752, 9.887, 7.434], [2.376, 6.126, 6.603], [6.188, 8.374, 7.924], [5.011, 3.895, 6.086], [3.736, 1.519, 10.006], [3.953, 5.289, 11.75], [3.39, 2.308, 11.396], [9.232, 0.253, 6.134], [8.633, 5.849, 10.86], [0.263, 1.939, 11.911], [0.744, 7.982, 7.695], [3.233, 3.182, 7.904], [9.786, 8.64, 7.606], [1.07, 7.547, 9.234], [7.53, 5.58, 7.928], [8.826, 3.444, 6.713], [0.48, 1.343, 7.752], [0.002, 1.269, 6.192], [3.533, 9.895, 5.342], [2.522, 5.804, 10.726], [3.462, 3.5, 6.305], [7.404, 2.807, 6.242], [4.726, 8.61, 7.306], [8.807, 0.345, 8.753], [3.287, 2.171, 5.398], [5.198, 4.929, 13.177], [3.953, 1.818, 8.453], [8.487, 7.408, 11.282], [2.821, 0.724, 5.945], [6.421, 0.421, 13.377], [9.991, 2.781, 5.785], [8.675, 1.46, 15.737], [9.069, 2.975, 8.255], [6.842, 5.24, 13.187], [6.768, 6.92, 7.506], [9.789, 1.638, 8.812], [0.836, 6.633, 6.765], [1.963, 2.477, 15.742], [7.237, 9.408, 7.26], [4.116, 1.537, 12.631], [10.199, 1.766, 10.366], [0.793, 7.874, 12.164], [3.229, 7.18, 5.692], [1.272, 0.677, 5.431], [10.119, 5.306, 11.13], [5.23, 3.494, 15.987], [6.089, 8.383, 9.539], [3.52, 5.437, 21.067], [4.577, 6.643, 18.945], [8.689, 5.708, 20.967], [10.093, 5.448, 24.609], [2.036, 5.453, 24.648], [7.604, 3.705, 22.84], [5.207, 5.198, 17.573], [0.888, 0.198, 24.228], [2.751, 1.682, 16.884], [10.13, 3.697, 22.651], [2.037, 8.947, 24.648], [8.978, 8.908, 21.022], [4.837, 5.459, 24.59], [5.348, 0.344, 20.574], [3.468, 8.952, 23.113], [4.491, 3.673, 20.479], [0.935, 5.943, 12.446], [0.891, 0.82, 19.885], [4.839, 1.959, 24.591], [1.893, 6.761, 18.108], [10.13, 7.199, 22.652], [4.879, 7.204, 22.631], [9.059, 1.948, 20.979], [1.065, 5.827, 20.321], [8.721, 5.455, 23.136], [1.162, 8.513, 20.082], [8.72, 1.955, 23.135], [0.888, 7.2, 24.23], [7.606, 7.207, 22.84], [6.129, 0.207, 24.223], [4.838, 8.956, 24.587], [4.744, 1.851, 17.218], [0.889, 3.699, 24.23], [2.35, 0.199, 22.83], [4.878, 3.702, 22.635], [3.579, 9.019, 20.78], [6.122, 4.91, 20.713], [7.005, 5.594, 18.412], [6.13, 3.706, 24.223], [2.531, 3.772, 19.314], [10.3, 3.815, 19.156], [7.278, 5.457, 24.653], [8.985, 7.395, 18.765], [2.352, 3.702, 22.833], [10.093, 8.955, 24.607], [2.468, 10.121, 19.434], [6.416, 9.266, 20.218], [2.039, 1.948, 24.648], [8.858, 0.58, 18.398], [6.13, 7.207, 24.22], [3.245, 4.9, 16.972], [7.041, 6.73, 13.781], [2.752, 7.005, 19.946], [1.766, 8.065, 16.415], [6.511, 0.949, 17.359], [3.469, 1.952, 23.116], [7.28, 1.958, 24.658], [7.602, 0.208, 22.841], [1.283, 4.826, 17.984], [7.277, 8.958, 24.654], [3.468, 5.454, 23.115], [9.52, 0.186, 20.188], [2.349, 7.202, 22.828], [8.72, 8.958, 23.134], [5.179, 3.421, 18.578], [5.246, 8.835, 11.948], [6.204, 2.111, 20.567], [4.877, 0.205, 22.634], [10.097, 1.949, 24.604], [10.128, 0.195, 22.649], [10.106, 7.194, 20.457], [3.697, 5.151, 14.956], [9.086, 9.038, 13.429], [10.301, 10.331, 14.699], [2.606, 9.264, 17.746], [3.434, 1.976, 21.08], [10.27, 8.217, 16.588], [0.833, 1.71, 14.861], [8.097, 3.034, 17.607], [6.615, 7.044, 20.178], [4.737, 1.005, 15.249], [0.934, 3.522, 16.5], [2.825, 3.358, 14.691], [1.808, 2.414, 11.67], [5.633, 2.315, 13.976], [9.58, 3.69, 14.996], [7.877, 7.204, 16.295], [2.69, 6.822, 15.234], [9.735, 8.997, 11.56], [1.015, 3.05, 20.708], [4.841, 9.726, 13.792], [4.051, 3.77, 11.19], [7.867, 3.736, 19.671], [6.001, 8.714, 15.159], [0.027, 5.426, 14.066], [4.21, 0.625, 18.957]]}, "structure_after_r2SCAN": {"cell_angstrom": [10.5, 10.5, 30.0], "elements": "Si O O O O O Si O O O O O Si Si O Si O O O Si O O O Si O Si Si Si O O Si Si O Si Si Si O O O Si Si O Si O O Si O O O O O Si O Si O O O O Si O Si O Si O O O O O O O O O O O O O O O Hf Hf O O O O O Hf Hf Hf Hf O O O O O O O Hf O Hf Hf O Hf O Hf Hf O O O O O Hf O O O O O O Hf O O O Hf O O Hf Hf O Hf O O Hf O Hf Hf O Hf O O O O O O Hf Hf O Po O O O O O Th O O O O Po Th O O Po Th Po O Th O O O", "tags": "110111110011111110000100100001110110001000001000001010101010001011100111111222121221212111212211212222212221112112122112121111122212212211122211111111111111111111111111", "positions_angstrom": [[9.68, 7.494, 17.087], [9.995, 2.792, 12.868], [5.498, 1.942, 7.911], [5.148, 6.445, 10.964], [5.898, 6.519, 15.706], [3.542, 8.148, 9.941], [2.599, 6.902, 9.509], [10.427, 6.063, 16.957], [8.62, 5.064, 6.812], [3.021, 6.167, 8.118], [2.064, 9.79, 14.823], [7.661, 4.098, 14.061], [5.022, 8.041, 10.637], [8.454, 1.665, 17.223], [3.132, 5.706, 12.99], [7.114, 7.5, 15.141], [7.686, 5.207, 11.661], [2.45, 4.68, 5.909], [6.457, 4.384, 8.14], [3.416, 8.642, 6.373], [3.221, 0.674, 7.551], [8.385, 5.846, 9.239], [1.993, 8.897, 7.169], [6.089, 3.212, 7.089], [0.742, 0.524, 12.441], [8.752, 9.887, 7.434], [2.376, 6.126, 6.603], [6.188, 8.374, 7.924], [5.011, 3.895, 6.086], [3.74, 1.614, 10.024], [4.153, 5.406, 11.726], [3.44, 2.438, 11.406], [9.232, 0.253, 6.134], [8.798, 5.98, 10.772], [0.428, 2.037, 11.829], [0.744, 7.982, 7.695], [3.233, 3.182, 7.904], [9.786, 8.64, 7.606], [1.102, 7.554, 9.24], [7.53, 5.58, 7.928], [8.826, 3.444, 6.713], [0.48, 1.343, 7.752], [0.002, 1.269, 6.192], [3.533, 9.895, 5.342], [2.678, 5.78, 10.684], [3.462, 3.5, 6.305], [7.404, 2.807, 6.242], [4.726, 8.61, 7.306], [8.807, 0.345, 8.753], [3.287, 2.171, 5.398], [5.474, 5.247, 13.16], [3.953, 1.818, 8.453], [8.73, 7.566, 11.138], [2.821, 0.724, 5.945], [6.48, 0.789, 13.196], [9.991, 2.781, 5.785], [9.146, 1.485, 15.766], [9.069, 2.975, 8.255], [7.141, 5.332, 13.162], [6.768, 6.92, 7.506], [9.789, 1.638, 8.812], [0.836, 6.633, 6.765], [2.37, 2.83, 15.636], [7.237, 9.408, 7.26], [4.0, 1.598, 12.663], [10.284, 1.775, 10.337], [1.041, 7.847, 12.16], [3.229, 7.18, 5.692], [1.272, 0.677, 5.431], [10.272, 5.395, 11.025], [5.616, 3.783, 15.959], [6.113, 8.498, 9.528], [3.987, 5.864, 21.018], [5.011, 6.998, 18.862], [9.111, 6.137, 20.872], [10.531, 5.893, 24.552], [2.474, 5.899, 24.592], [8.042, 4.151, 22.784], [5.621, 5.545, 17.5], [1.326, 0.644, 24.172], [3.109, 2.145, 16.879], [10.568, 4.143, 22.595], [2.475, 9.393, 24.592], [9.427, 9.329, 20.976], [5.275, 5.905, 24.533], [5.787, 0.73, 20.522], [3.906, 9.398, 23.057], [4.949, 4.106, 20.423], [1.137, 5.906, 12.347], [1.349, 1.272, 19.86], [5.277, 2.404, 24.535], [2.291, 7.132, 18.038], [10.568, 7.645, 22.596], [5.316, 7.65, 22.575], [9.495, 2.42, 20.926], [1.495, 6.259, 20.383], [9.159, 5.901, 23.08], [1.608, 8.91, 20.0], [9.158, 2.401, 23.079], [1.326, 7.646, 24.174], [8.044, 7.653, 22.784], [6.566, 0.653, 24.167], [5.275, 9.402, 24.531], [5.135, 2.17, 17.194], [1.327, 4.145, 24.174], [2.788, 0.645, 22.774], [5.315, 4.148, 22.579], [4.016, 9.455, 20.726], [6.606, 5.296, 20.622], [7.438, 5.929, 18.297], [6.568, 4.152, 24.167], [2.97, 4.306, 19.215], [10.747, 4.23, 19.031], [7.715, 5.903, 24.596], [9.419, 7.83, 18.683], [2.79, 4.148, 22.777], [10.531, 9.401, 24.551], [2.873, 10.521, 19.383], [6.855, 9.673, 20.162], [2.477, 2.394, 24.591], [9.256, 0.928, 18.464], [6.568, 7.653, 24.164], [3.639, 5.293, 16.827], [7.612, 6.746, 13.798], [3.164, 7.374, 19.874], [2.21, 8.472, 16.364], [6.907, 1.249, 17.354], [3.907, 2.398, 23.06], [7.718, 2.404, 24.602], [8.04, 0.654, 22.785], [1.678, 5.202, 17.787], [7.715, 9.404, 24.597], [3.906, 5.9, 23.059], [10.002, 0.632, 20.235], [2.787, 7.648, 22.772], [9.158, 9.404, 23.078], [5.604, 3.792, 18.516], [5.216, 8.897, 11.961], [6.634, 2.508, 20.495], [5.314, 0.651, 22.578], [10.535, 2.395, 24.548], [10.566, 0.641, 22.592], [10.53, 7.618, 20.404], [4.085, 5.58, 14.883], [9.44, 9.244, 13.35], [10.761, 10.596, 14.519], [3.03, 9.682, 17.672], [3.818, 2.474, 21.023], [10.696, 8.626, 16.464], [1.228, 2.012, 14.813], [8.572, 3.299, 17.418], [7.04, 7.441, 20.098], [5.023, 1.211, 15.307], [1.348, 3.972, 16.235], [3.378, 3.583, 14.579], [1.861, 2.804, 11.557], [5.526, 2.602, 13.929], [9.777, 3.711, 14.973], [8.288, 7.616, 16.234], [3.236, 7.321, 15.146], [10.07, 9.032, 11.511], [1.492, 3.576, 20.634], [5.093, 9.961, 13.736], [4.287, 3.833, 11.328], [8.3, 4.11, 19.536], [6.478, 8.944, 14.828], [0.269, 5.391, 13.968], [4.61, 1.032, 18.937]]}, "run_times": ["melt and quench of 2 cells with the learned potential PET-MAD, 64 runs (168 atoms): 4,283 to 6,099 s each on 4 vCPUs (AMD EPYC).", "r²SCAN relaxation, 128 runs (168 atoms): 510 to 3,477 s each on 16 vCPUs (AMD EPYC, Intel Xeon).", "HSE06 single point, 4 runs (168 atoms): 760 to 1,526 s each on 16 vCPUs (AMD EPYC, Intel Xeon)."]}